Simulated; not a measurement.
{"formula": "Ba6As2NBr3", "space_group": "C2/m", "property": "electric field gradients and quadrupole couplings", "method": {"name": "r²SCAN+rVV10", "program": "dft", "known_error": "In our tests on 74 crystals, 83 quadrupole couplings of various elements lay typically 10% from the measured ones, and within 25% four times in five, though small ones can be far off."}, "notes": ["The gradients are for atoms at rest. Vzz is the tensor's principal value of largest size. A coupling is the size of eQVzz/h, for the isotope's tabulated quadrupole moment Q (Stone, IAEA, INDC(NDS)-0833, 2021). A site's number counts its element's sites in the structure's order.", "The remaining notes are on the crystal's structure and ground state.", "The gap in r²SCAN+rVV10 is typically 20 to 30% too narrow, by our tests."], "caution": "Some of these results are doubtful; see the notes after them.", "values": {"sites": {"Ba1": {"Vzz_1e21_V_per_m2": 3.21, "asymmetry": 0.11, "isotope": "137Ba", "quadrupole_coupling_size_MHz": 18.3, "highest_NQR_line_MHz": 9.17}, "Ba2": {"Vzz_1e21_V_per_m2": 2.13, "asymmetry": 0.24, "isotope": "137Ba", "quadrupole_coupling_size_MHz": 12.1, "highest_NQR_line_MHz": 6.13}, "As": {"Vzz_1e21_V_per_m2": 3.2, "asymmetry": 0.02, "isotope": "75As", "quadrupole_coupling_size_MHz": 24.1, "highest_NQR_line_MHz": 12.0}, "N": {"Vzz_1e21_V_per_m2": 0.48, "asymmetry": 0.49, "isotope": "14N", "quadrupole_coupling_size_MHz": 0.239, "highest_NQR_line_MHz": 0.209}, "Br1": {"Vzz_1e21_V_per_m2": 3.12, "asymmetry": 0.58, "Vzz_axis": "at 51° to its shortest bond (to Ba)", "isotope": "79Br", "quadrupole_coupling_size_MHz": 23.3, "highest_NQR_line_MHz": 12.3}, "Br2": {"Vzz_1e21_V_per_m2": -1.69, "asymmetry": 0.81, "Vzz_axis": "at 65° to its shortest bond (to Ba)", "isotope": "79Br", "quadrupole_coupling_size_MHz": 12.6, "highest_NQR_line_MHz": 6.98}}}, "structure": {"cell": {"a": 7.863, "b": 13.63, "c": 8.267, "beta": 108.7}, "sites": [["Ba", "4i", 0.2292, 0, 0.7959], ["Ba", "8j", 0.2198, 0.1505, 0.2066], ["As", "4g", 0, 0.3336, 0], ["N", "2a", 0, 0, 0], ["Br", "2d", 0, 0.5, 0.5], ["Br", "4h", 0, 0.1716, 0.5]], "relaxed_in": "r²SCAN+rVV10", "starting_structure": "a calculated one from the Alexandria database"}, "ground_state": {"method": "r²SCAN+rVV10", "program": "dft", "energy_above_hull_meV_per_atom": 32, "magnetic_order": "none"}, "notes_on_the_results": {"notes": ["By Löwdin's projections, Br1's p orbital along the axis of Vzz holds 1.80 electrons, and the two across it 1.81 each on average; Br2's p orbital along the axis of Vzz holds 1.82 electrons, and the two across it 1.80 each on average. These counts move charge from anions to cations, so they compare only between sites with like neighbours, and to about 0.03 electron. In our tests an imbalance of under 0.2 electron followed the gradient poorly.", "Where the asymmetry is near 1, Vzz's sign and axis say little."]}, "run_times": {"this_property": ["r²SCAN+rVV10 single point with electric field gradients (12 atoms, 100 k-points): 18 s on 16 vCPUs (Intel Xeon).", "r²SCAN+rVV10 single point (12 atoms, 100 k-points): 25 s on 16 vCPUs (Intel Xeon).", "Together these used 11 vCPU-minutes."]}}